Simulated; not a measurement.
{"formula": "FeRhAl2", "space_group": "P4/mmm", "property": "magnetocrystalline anisotropy and orbital moments", "method": {"name": "r²SCAN with spin–orbit coupling, in the projected form, by second variation, summed by tetrahedra", "program": "dft", "known_error": "On 20 ferromagnetic metals in our tests, given their measured structures and orders, it had the measured easy direction for 16 and the anisotropy constant within a factor of two for 10, but another order can reverse its sign. r²SCAN has no unique form for spins that can tilt. On 60 random magnets with small cells, in the DFT code but with smearing, older PAW data and coarser k-meshes, the spin–orbit part in its multicollinear form, which we trust less, differed from the projected form's by a median of 21%, and had the other sign for 6. In the projected form, second variation came within 10% of self-consistent runs for 56 of the 58 of those that had both."}, "notes": ["The anisotropy is for 0 K, and includes the dipolar energy. We haven't tested the orbital moments against measurements.", "The remaining notes are on the crystal's structure and ground state.", "r²SCAN puts the magnetic metals Cr, Fe and Co too low in energy beside many of their compounds, so one that has been made can seem unstable, most of all where that element is among its competing phases.", "r²SCAN can give a metal moments that are too large, or that the real one lacks, and can choose the wrong order."], "structure": {"cell": {"a": 4.255, "c": 2.85}, "sites": [["Fe", "1a", 0, 0, 0], ["Rh", "1c", 0.5, 0.5, 0], ["Al", "2e", 0, 0.5, 0.5]], "relaxed_in": "r²SCAN", "starting_structure": "a calculated one from the Open Quantum Materials Database"}, "values": {"anisotropy_constant_MJ_per_m3": 0.63, "anisotropy_energy_meV_per_magnetic_atom": 0.2, "easy_axis": "c", "direction_is_clear_of_the_k_point_error": true, "orbital_moments_μB": {"spins along c": {"Fe": 0.053}, "spins along a": {"Fe": 0.051}}}, "ground_state": {"method": "r²SCAN", "program": "dft", "energy_above_hull_meV_per_atom": 45, "magnetic_order": "antiferromagnetic"}, "notes_on_the_results": {"notes": ["In the calculated order, spins are parallel out to 2.85 Å, and opposed in all of the Fe–Fe pairs at 4.25 Å and in all at 5.12 Å. The real crystal's pattern can be another.", "Spin–orbit coupling is added to the collinear state by second variation. In r²SCAN the spin moments within atomic spheres are Fe ±2.22 μB.", "The easy axis is c. Spins at right angles to it, along a, cost 0.202 meV per magnetic atom more, so K = 0.63 MJ/m³, to within about 0.07 from the k-points and how they are summed.", "In meV per magnetic atom, the energy along a less that along c is made of +0.139 from spin–orbit coupling in second variation with smearing, +0.032 from removing the smearing and +0.030 from the dipolar fields between the atoms (without a sample's shape). Half the change in each element's spin–orbit energy is Fe +0.227, Rh −0.086, Al +0.006. That splits what two elements cause together equally between them, and would add up to the first part if second order were exact.", "Orbital moments are means over a site's atoms, projected on orthogonalised (Löwdin) atomic orbitals, in second variation, and positive where parallel to the atom's spin.", "The dipolar part is summed over the spin density of the run without spin–orbit coupling. It leaves out each atom's field on itself, taking an atom to be all the points that lie nearest to it. With touching spheres as the atoms, it would be +0.027 meV per magnetic atom, in place of +0.030.", "In its projected form, r²SCAN sees the spin density only along the direction that is being tested, so a tilt of the spins away from that direction has no exchange field.", "The finest k-mesh has 2,592 points. The directions' energies are summed on it by tetrahedra, which have no smearing but converge more slowly with the k-mesh. The density, the spin and orbital moments and the elements' shares have a Gaussian smearing of 0.1 eV. The PAW data and the cutoff, of 561 eV, are the defaults of the DFT code.", "The remaining notes are on the crystal's structure and ground state.", "Another structure of this formula, one from the Materials Project in space group I4/mmm, lies 14 meV per atom below the crystal."]}, "run_times": {"this_property": ["r²SCAN single point (8 atoms, 324 k-points, spin-polarised): 18 s on 4 vCPUs (Intel Xeon).", "NumPy and SciPy, dipolar sum over the spin density: 4 s on 4 vCPUs (Intel Xeon).", "r²SCAN single point with force-theorem magnetic anisotropy, continued from the converged state (8 atoms, 324 k-points, 2,592-point k-mesh for the non-self-consistent bands, spin-polarised): 2.7 min on 4 vCPUs (Intel Xeon).", "Together these used 12 vCPU-minutes."]}}